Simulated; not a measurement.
{"formula": "Y5ScN6", "space_group": "C2/m", "property": "point defect", "of": {"defect": "Sc on Y's site", "site": ["Y", "4h", 0, 0.1669, 0.5]}, "method": {"name": "r²SCAN supercell at one k-point, searched from several starting structures in PBEsol, relaxed in VASP, given its energies by single points in our DFT code, corrected for its size, and set against HSE06's band edges", "program": "VASP 6.6.1 for the supercells' structures, with our DFT code for their energies, our DFT code for the band edges and the permittivity, and pydefect 0.10.1 for the correction", "known_error": "This sort of defect wasn't checked systematically, but donors' levels deeper than 0.1 eV were 0.4 eV from measured ones on average, and anion vacancies' 0.6 eV; formation energies were 0.5 eV off for Schottky and Frenkel pairs, nearly all in halides, and a like calculation of neutral oxygen vacancies was 0.8 eV off. All those tests but the oxygen vacancies' had VASP's energies for the supercells, and not our DFT code's. The cells weren't relaxed again in our DFT code, which would usually change the energies only slightly."}, "notes": ["Where Sc has a partly filled d or f shell, its levels are less sure, since r²SCAN misplaces such a shell.", "N₂ is taken as no richer than at 1000 K and 1 bar, and all else is at 0 K.", "An electron that might trap itself beside it wasn't sought. Only the nearest neighbours are listed, so longer bonds may be left out."], "caution": "Some of these results are doubtful; see the notes after them.", "values": {"host_band_gap_eV": 1.07, "stable_charges": null, "transition_levels": null, "formation_energy_with_fermi_level_at_valence_band_top_eV": {"0": 0.33}, "formation_energy_with_fermi_level_in_mid_gap_eV": 0.33, "growth_for_these_energies": {"favours_the_defect": "most", "chemical_potentials_from_elements_at_0_K_eV": {"Sc": -3.33, "Y": -2.89}, "in_equilibrium_with": ["the phases into which the crystal would decompose, in its place", "solid ScN from the Materials Project", "solid YN from the Materials Project"]}}, "structure": {"cell": {"a": 5.923, "b": 10.26, "c": 5.92, "beta": 109.47}, "sites": [["Y", "2a", 0, 0, 0], ["Y", "4g", 0, 0.335, 0], ["Y", "4h", 0, 0.1669, 0.5], ["Sc", "2d", 0, 0.5, 0.5], ["N", "4i", 0.2568, 0, 0.7452], ["N", "8j", 0.2443, 0.3375, 0.7455]], "relaxed_in": "r²SCAN", "starting_structure": "a calculated one from the Alexandria database"}, "ground_state": {"method": "r²SCAN", "program": "our DFT code", "energy_above_hull_meV_per_atom": 35, "magnetic_order": "none"}, "notes_on_the_results": {"notes": ["Charges from +2 to −2 were calculated, in a supercell of 60 atoms whose images lie 9.7 Å apart. There, at one mean-value k-point, away from Γ, VASP relaxed 19 defect structures with PBEsol, and then, with r²SCAN, the best at each charge that the defect held. A relaxation stops, often at its first step in the second functional, once it is predicted to gain under 4 meV more in the first or 8 meV in the second, and that gain is counted. One that runs out of steps may have up to 50 meV left. The size correction (after Kumagai and Oba) uses a static permittivity of 94 to 135 by axis. Of three sites it is on the one that is lowest at a charge of 0, by 0.01 and 0.02 eV in PBEsol. Its other charges were started only there, and on another site its levels may differ.", "Aligned by the mean electrostatic potential, HSE06's valence-band top lies 0.47 eV below r²SCAN's, and its conduction-band bottom 0.05 eV above r²SCAN's, whose gap is 0.55 eV with the supercell's settings. Unless it is said below, a deep level stays put while those edges move, so its depth changes by that edge's shift.", "The formation energies and levels are from single points in our DFT code with r²SCAN, at the same k-point, on the structures that VASP relaxed: the perfect cell's and the defect's at charges of +2 and 0. The elements' energies are our DFT code's too, as the chemical potentials are. The structures, the spins and the orbitals that decide which states count are VASP's. So are r²SCAN's own gap and band edges above.", "At a charge of 0, it has 6 N at 2.34 to 2.37 Å, where Y had 6 N at 2.42 Å.", "These energies put the crystal 35 meV per atom above its competing phases of other formulas, so it is taken as level with them, which narrows the chemical potentials' range or fixes them.", "With the Fermi level at the valence-band top, the formation energy is 1.78 eV at a charge of +2. By these runs that charge is never stable, and in a larger cell the defect may not keep it.", "With two or more holes, this defect may have a lower structure than the search found, since the atoms around it can then bond or move in more ways than were tried. So the values that this is likeliest to change aren't given, and the others are for the structures that were found.", "The remaining notes are on the crystal's structure and ground state.", "At its size, the gap in r²SCAN is typically 20 to 40% too narrow, by our tests, and can be under half the real one."]}, "run_times": {"this_property": ["Our DFT code, r²SCAN single point, 4 runs: from 7 s (12 atoms, 4×4×4 k-mesh) to 26 s (60 atoms, 1 k-point, charged cell) on 4 vCPUs, summing to 62 s.", "Our DFT code, HSE06 single point with band energies (12 atoms, 100 k-points, bands at 5 k-points): 63 s on 16 vCPUs (AMD EPYC).", "Our DFT code, r²SCAN single point with band energies (12 atoms, 5×5×5 k-mesh, bands at 4 k-points): 13 s on 4 vCPUs (AMD EPYC).", "Our DFT code, r²SCAN DFPT Γ-point phonons, permittivity and Born charges with their ground state (12 atoms, 135 k-points, 525-point k-mesh for the density and further k-points of its own for the field's response): 1.7 min on 16 vCPUs (AMD EPYC).", "pydefect, finite-size charge corrections, 16 runs: 2 s each on 4 vCPUs (Intel Xeon), summing to 32 s.", "Its runs, timed or not, include those on the perfect crystal, and any on an element, but not those behind its hull of competing phases."]}}